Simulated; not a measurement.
{"formula": "Y2Ru3Ga5", "space_group": "Ibam", "property": "plasma frequency and Fermi velocity", "method": {"name": "r²SCAN", "program": "The DFT code and BoltzTraP2 26.3.1", "known_error": "In our tests on 28 metals, its plasma frequencies missed the measured ones by 13% in the median and were mostly too high, most of all in the magnets Fe and FeSn, at 1.7 and 2.6 times the measured."}, "notes": ["BoltzTraP2 interpolated the bands from 698 irreducible k-points. The sums over the Fermi surface are at 300 K, without spin–orbit coupling. The plasma frequency is Drude's, unscreened. All electrons are taken to have one mean free path λ, which isn't calculated. Correlations that make electrons heavier are left out.", "These are the figures of the magnetic order that is given, and can change much with that order.", "The remaining notes are on the crystal's structure and ground state.", "r²SCAN can give a metal moments that are too large, or that the real one lacks, and can choose the wrong order."], "caution": "The crystal's structure or ground state is in some doubt; see the notes after the results.", "values": {"plasma_frequency_eV": 2.19, "rms_fermi_velocity_1e5_m_per_s": 2.37, "resistivity_times_mean_free_path_1e-16_ohm_m2": 26.1, "lowest_plasma_frequency_eV": 1.83, "highest_plasma_frequency_eV": 2.36, "resistivity_times_mean_free_path_along_best_axis_1e-16_ohm_m2": 22.0, "resistivity_times_mean_free_path_along_worst_axis_1e-16_ohm_m2": 34.9, "spin_polarisation_of_current_percent": 5}, "structure": {"cell": {"a": 9.674, "b": 12.897, "c": 5.676}, "sites": [["Y", "8j", 0.2286, 0.3562, 0], ["Ru", "4a", 0, 0, 0.25], ["Ru", "8j", 0.0757, 0.6517, 0], ["Ga", "4b", 0.5, 0, 0.25], ["Ga", "8g", 0, 0.2006, 0.25], ["Ga", "8j", 0.1861, 0.0847, 0]], "relaxed_in": "r²SCAN", "starting_structure": "a calculated one from the Open Quantum Materials Database"}, "ground_state": {"method": "r²SCAN", "program": "dft", "energy_above_hull_meV_per_atom": 11, "magnetic_order": "ferromagnetic", "kind_of_order_is_decided_in_this_method": false}, "notes_on_the_results": {"notes": ["The plasma frequency is 2.36 eV along a, 2.33 along b and 1.83 along c, with a root mean square of 2.19.", "The resistivity times λ is 22.0 × 10⁻¹⁶ Ω m² along a, 24.4 along b and 34.9 along c, with a harmonic mean of 26.1.", "The mean plasma frequency is 1.58 eV for the majority spin and 1.51 eV for the minority spin, which add in squares. In these sums the two spins have 0.28 and 0.30 states per eV and atom, with root-mean-square velocities of 2.46 and 2.27 × 10⁵ m/s. With one relaxation time, the current's spin polarisation is 5%, in favour of the majority spin.", "The remaining notes are on the crystal's structure and ground state.", "The magnetic order is undecided, since the lowest states are too close to rank with confidence.", "The ground state leaves out spin–orbit coupling, which is strong on Ru, and can change or remove the moments, and with them the order and any gap."]}, "run_times": {"this_property": ["r²SCAN single point with band energies, 8 runs (20 atoms, 324 k-points, spin-polarised): from 52 s (bands at 54 k-points) to 2.8 min (bands at 320 k-points) on 16 vCPUs, summing to 15 min.", "BoltzTraP2, band interpolation and Boltzmann transport, 4 runs (20 atoms, 17 bands): from 4 s (54 irreducible k-points) to 6 s (698 irreducible k-points) on 4 vCPUs (Intel Xeon), summing to 19 s.", "Together these used 4.0 vCPU-hours."]}}